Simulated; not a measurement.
{"material": "amorphous Pr₀.₉Sc₀.₁O₁.₅ on monolayer MoS₂", "family": "amorphous insulators on monolayer channels", "design": {"channel": "MoS2", "host": "Pr", "guest": "Sc", "share": 0.1, "nitrogen": 0}, "what": "one periodic stack of amorphous Pr₀.₉Sc₀.₁O₁.₅ and monolayer MoS₂, with two interfaces", "formula": "Mo12Pr36Sc4H8O64S24", "method": "A stack is periodic, with one perfect trigonal prismatic sheet of 12 formula units between the two faces of a film of the insulator. The film was melted and quenched alone by the learned potential PET-MAD, with every mass set to 25 u, and four hydrogens on each face, which extra anions balance (two H₂O in an oxide). Restraints kept it within 21 Å, the anions apart, and each hydrogen on an anion near its face. That potential, with D3's dispersion, laid the sheet on the film and set the stack's height. Then r²SCAN+rVV10 relaxed its atoms for up to about eight steps at Γ, and r²SCAN at one other k-point lined up the sheet and the film's middle by the potentials at their atoms. The insulator's edges are medians over 6 cells of the glass alone, which PET-MAD quenched and r²SCAN relaxed. They are from PBE0 with 1/ε∞ of exact exchange, in one snapshot of PET-MAD's zero-point and 300 K vibrations. The sheet is cut from the 2H crystal, as r²SCAN+rVV10 relaxes that. Its edges are the free sheet's in HSE06, each moved as spin–orbit coupling moves r²SCAN's. The code is our DFT code, but for the crystal, the spin–orbit shifts and the glass's ε∞, which are VASP's.", "check_against_measurements": {"summary": "This method failed its check, against 20 barriers for holes by photoemission on MoS₂ and WS₂ of one or more layers. A change of insulator was 1.31 eV off (root mean square), where 0.5 was allowed and predicting no change gives 1.28. The values were 1.0 eV off, and the worst, one each of TiO₂ and ZnO, 2.5 eV. Three changes of channel on silica were 0.95 eV off, against 0.57. Six conduction edges by internal photoemission were from 0.4 eV too low to 1.4 eV too high. These figures are from before hydrogen was tethered to the anions in the melt. The channel's gap, which the barrier for electrons subtracts, is unchecked, as are the density, the permittivity and the bonds.", "properties": {}}, "known_limit": "Where our DFT code holds a lanthanide's 4f shell in the core, it uses pslibrary's PAW files with an added f projector. That projector was set by agreement with VASP, so a repeat in VASP isn't wholly independent.", "caveats": ["The barriers rest on the dipoles of the film's faces, which the potential and the assumed amount of hydrogen set, and the standard errors leave that out. The potential feels no long-range field, and nothing keeps a film unpolarised. So a stack's barriers are for the film's middle, between faces whose own can differ by 2 eV. An insulator that is grown on a sheet may meet it quite differently, and its screening of the sheet's gap isn't included.", "A stack has a gap if r²SCAN gives it over 0.3 eV at its one k-point. The others are averaged in, and the mean is unsound if they are the majority.", "The learned potential treated Pr as La. DFT has Pr with its 4f shell in the core, so the edges leave out any 4f levels.", "By our own rule, a cell is partly crystallised if its cations' strongest Bragg peak is over half a perfect crystal's. Glassy ones have 0.15 to 0.4 of it, and some lie between.", "The hybrid's gaps of these glasses can miss those of real films by about 2 eV either way. Silica's is 9.9 eV against a measured 8.9 (Afanas'ev and Stesmans, 2000).", "The quick quench leaves defects in some films, such as molecules of water, or silicon with under four anions."], "this_stack": {"electron_barrier_ev": 3.788, "hole_barrier_ev": -0.919, "r2scan_gap_at_one_k_point_ev": 0.366}, "mean_of_all_stacks": {"electron_barrier_ev": 3.476, "hole_barrier_ev": -0.607, "percent_with_a_gap": 75.0}, "partly_crystallised": false, "strongest_bragg_peak_of_the_cations": 0.307, "closest_pair_across_without_hydrogen": {"atoms": "S–O", "angstrom": 2.92}, "hydrogens_on_no_anion": 0, "oxygens_with_two_or_more_hydrogens": 0, "quench_ps": 15.0, "structure_from_learned_potential": {"lattice_angstrom": [[11.0, 0.0, 0.0], [-5.5, 9.526, 0.0], [0.0, 0.0, 24.905]], "sites_fractional": [["Mo", 0.1602, 0.6502, 0.061], ["S", 0.8274, 0.3163, 0.9986], ["S", 0.8276, 0.3191, 0.1236], ["Mo", 0.3274, 0.9828, 0.06], ["S", 0.9943, 0.6475, 0.9969], ["S", 0.9926, 0.6527, 0.1219], ["Mo", 0.1612, 0.1511, 0.0588], ["S", 0.8248, 0.8158, 0.9962], ["S", 0.8287, 0.8173, 0.1208], ["Mo", 0.3263, 0.4823, 0.0626], ["S", 0.9949, 0.1533, 0.9974], ["S", 0.9953, 0.149, 0.1218], ["Mo", 0.492, 0.816, 0.0621], ["S", 0.1622, 0.4829, 0.0003], ["S", 0.1595, 0.4842, 0.1245], ["Mo", 0.4952, 0.3187, 0.0611], ["S", 0.1623, 0.9848, 0.9959], ["S", 0.1551, 0.9805, 0.1186], ["Mo", 0.6601, 0.6485, 0.0603], ["S", 0.3293, 0.3196, 0.9983], ["S", 0.3256, 0.3139, 0.1235], ["Mo", 0.8269, 0.9839, 0.0594], ["S", 0.49, 0.6479, 0.0007], ["S", 0.4954, 0.6505, 0.1242], ["Mo", 0.6611, 0.151, 0.0616], ["S", 0.3274, 0.8153, 0.9981], ["S", 0.3257, 0.8175, 0.1243], ["Mo", 0.8267, 0.4838, 0.0602], ["S", 0.4956, 0.1518, 0.9999], ["S", 0.4938, 0.151, 0.123], ["Mo", 0.9922, 0.8144, 0.0574], ["S", 0.66, 0.4825, 0.9974], ["S", 0.6618, 0.4852, 0.1234], ["Mo", 0.9941, 0.3176, 0.0614], ["S", 0.6555, 0.9822, 0.9995], ["S", 0.6618, 0.9836, 0.1234], ["Pr", 0.6555, 0.3941, 0.8186], ["O", 0.2838, 0.324, 0.5613], ["Pr", 0.7648, 0.0632, 0.733], ["O", 0.9024, 0.9483, 0.7547], ["Pr", 0.6821, 0.4953, 0.4624], ["O", 0.457, 0.2786, 0.6396], ["O", 0.1083, 0.5212, 0.8886], ["O", 0.2512, 0.9938, 0.6486], ["O", 0.9905, 0.2955, 0.7674], ["O", 0.8535, 0.2974, 0.5429], ["O", 0.3535, 0.8943, 0.8064], ["Pr", 0.0677, 0.17, 0.3742], ["O", 0.4684, 0.5696, 0.7259], ["Pr", 0.7183, 0.9448, 0.3172], ["O", 0.0354, 0.7912, 0.2772], ["O", 0.1771, 0.3037, 0.6758], ["O", 0.8685, 0.1346, 0.2376], ["Pr", 0.9243, 0.4377, 0.7248], ["O", 0.8927, 0.4444, 0.307], ["Pr", 0.1261, 0.6973, 0.8271], ["O", 0.3162, 0.958, 0.4959], ["Pr", 0.6997, 0.352, 0.6201], ["Pr", 0.6566, 0.1698, 0.49], ["O", 0.7346, 0.345, 0.4126], ["Pr", 0.0245, 0.3003, 0.6059], ["O", 0.1446, 0.5024, 0.546], ["O", 0.6435, 0.9468, 0.5035], ["Pr", 0.9142, 0.0553, 0.4968], ["O", 0.6091, 0.8417, 0.786], ["O", 0.4415, 0.4011, 0.8251], ["O", 0.5206, 0.4961, 0.2983], ["O", 0.7529, 0.6569, 0.3863], ["O", 0.6685, 0.3553, 0.7285], ["O", 0.8056, 0.0399, 0.8887], ["Pr", 0.2305, 0.3533, 0.7701], ["O", 0.1457, 0.4064, 0.3221], ["Sc", 0.9719, 0.3296, 0.2801], ["O", 0.1161, 0.0594, 0.4559], ["Pr", 0.1512, 0.7424, 0.638], ["O", 0.1368, 0.1258, 0.2909], ["Pr", 0.3799, 0.2768, 0.2635], ["O", 0.4925, 0.1671, 0.874], ["O", 0.0312, 0.2858, 0.4481], ["Pr", 0.7789, 0.6092, 0.2992], ["Pr", 0.0004, 0.4544, 0.3988], ["O", 0.8353, 0.8035, 0.4917], ["O", 0.5366, 0.0566, 0.4059], ["O", 0.768, 0.5063, 0.5476], ["Pr", 0.4092, 0.4624, 0.6369], ["Pr", 0.5712, 0.9277, 0.6078], ["O", 0.2488, 0.6, 0.4199], ["O", 0.5897, 0.7448, 0.8835], ["O", 0.2271, 0.8758, 0.3906], ["O", 0.4993, 0.2668, 0.49], ["Sc", 0.9708, 0.5231, 0.5395], ["O", 0.1123, 0.2054, 0.8483], ["Pr", 0.8524, 0.8663, 0.8418], ["O", 0.9639, 0.5064, 0.6289], ["Pr", 0.3379, 0.1326, 0.5642], ["Pr", 0.7241, 0.7113, 0.7134], ["O", 0.3067, 0.326, 0.401], ["Sc", 0.5072, 0.6082, 0.8174], ["O", 0.8992, 0.4834, 0.8166], ["O", 0.6531, 0.5745, 0.6339], ["Pr", 0.0694, 0.0303, 0.6826], ["O", 0.5476, 0.7857, 0.3766], ["O", 0.3682, 0.7308, 0.6357], ["O", 0.407, 0.1475, 0.3276], ["O", 0.8655, 0.1959, 0.3386], ["O", 0.953, 0.7901, 0.6655], ["O", 0.9774, 0.0542, 0.5856], ["O", 0.9578, 0.5785, 0.4617], ["O", 0.7116, 0.1554, 0.8119], ["O", 0.3144, 0.5873, 0.8079], ["O", 0.7153, 0.6394, 0.8059], ["Pr", 0.2429, 0.1003, 0.8489], ["O", 0.533, 0.9907, 0.6968], ["Pr", 0.943, 0.2851, 0.8571], ["Pr", 0.0672, 0.8233, 0.4652], ["Pr", 0.8346, 0.7442, 0.5835], ["O", 0.6262, 0.3381, 0.2517], ["O", 0.7916, 0.8181, 0.2707], ["O", 0.0436, 0.7425, 0.5555], ["O", 0.0622, 0.8692, 0.8524], ["O", 0.8394, 0.9685, 0.4001], ["O", 0.2505, 0.132, 0.7566], ["O", 0.5543, 0.1275, 0.5791], ["Pr", 0.2666, 0.8955, 0.303], ["Pr", 0.4093, 0.8363, 0.444], ["Pr", 0.3505, 0.1325, 0.4208], ["O", 0.1364, 0.6606, 0.7312], ["O", 0.8286, 0.2298, 0.664], ["Pr", 0.3941, 0.7516, 0.7334], ["Pr", 0.3906, 0.5421, 0.3592], ["O", 0.5198, 0.5935, 0.4594], ["Pr", 0.553, 0.9625, 0.8564], ["Pr", 0.6539, 0.2216, 0.3351], ["Pr", 0.0096, 0.9549, 0.233], ["O", 0.2809, 0.0377, 0.225], ["Sc", 0.6939, 0.7753, 0.4297], ["O", 0.7139, 0.879, 0.6602], ["O", 0.5234, 0.9709, 0.2789], ["Pr", 0.2694, 0.4376, 0.4867], ["Pr", 0.4364, 0.1301, 0.7115], ["H", 0.5395, 0.9905, 0.2409], ["H", 0.3133, 0.0176, 0.1921], ["H", 0.6705, 0.3304, 0.2195], ["H", 0.8421, 0.1225, 0.2004], ["H", 0.5723, 0.7062, 0.9192], ["H", 0.5059, 0.1937, 0.9114], ["H", 0.8142, 0.0224, 0.9259], ["H", 0.2002, 0.5318, 0.8931]]}, "structure_after_r2scan": {"lattice_angstrom": [[11.0, 0.0, 0.0], [-5.5, 9.526, 0.0], [0.0, 0.0, 24.905]], "sites_fractional": [["Mo", 0.1628, 0.5909, 0.0561], ["S", 0.8297, 0.2586, 0.9936], ["S", 0.8317, 0.2614, 0.1188], ["Mo", 0.3296, 0.9237, 0.057], ["S", 0.9976, 0.5917, 0.9926], ["S", 0.9964, 0.5922, 0.1188], ["Mo", 0.1651, 0.0912, 0.0554], ["S", 0.829, 0.7586, 0.9931], ["S", 0.831, 0.758, 0.1192], ["Mo", 0.3289, 0.424, 0.0562], ["S", 0.9979, 0.0916, 0.9935], ["S", 0.9995, 0.0924, 0.1177], ["Mo", 0.4958, 0.7576, 0.0579], ["S", 0.1636, 0.4253, 0.9931], ["S", 0.163, 0.4248, 0.1193], ["Mo", 0.497, 0.2584, 0.056], ["S", 0.1652, 0.9243, 0.9928], ["S", 0.1607, 0.9229, 0.1185], ["Mo", 0.6632, 0.5916, 0.0566], ["S", 0.3306, 0.2584, 0.9926], ["S", 0.3302, 0.2588, 0.1184], ["Mo", 0.8299, 0.9245, 0.0566], ["S", 0.4956, 0.5913, 0.9948], ["S", 0.4958, 0.5896, 0.1198], ["Mo", 0.664, 0.0919, 0.0575], ["S", 0.3305, 0.7578, 0.9938], ["S", 0.328, 0.7568, 0.1199], ["Mo", 0.8306, 0.4264, 0.0558], ["S", 0.4972, 0.0892, 0.9946], ["S", 0.4966, 0.0921, 0.1196], ["Mo", 0.9964, 0.7577, 0.0554], ["S", 0.6633, 0.4259, 0.9932], ["S", 0.6637, 0.4249, 0.1188], ["Mo", 0.9979, 0.2595, 0.0561], ["S", 0.6606, 0.924, 0.9956], ["S", 0.6643, 0.9252, 0.1205], ["Pr", 0.6572, 0.4113, 0.8145], ["O", 0.2772, 0.3465, 0.5643], ["Pr", 0.7626, 0.0813, 0.731], ["O", 0.9008, 0.9696, 0.7535], ["Pr", 0.6847, 0.514, 0.4637], ["O", 0.4553, 0.3038, 0.6401], ["O", 0.1161, 0.5334, 0.8931], ["O", 0.2477, 0.0127, 0.6468], ["O", 0.9933, 0.3083, 0.7659], ["O", 0.8577, 0.3097, 0.5409], ["O", 0.3441, 0.9199, 0.8123], ["Pr", 0.0563, 0.1782, 0.3763], ["O", 0.4646, 0.5907, 0.7295], ["Pr", 0.6998, 0.9462, 0.3238], ["O", 0.0259, 0.7961, 0.2679], ["O", 0.1795, 0.325, 0.6783], ["O", 0.9407, 0.1818, 0.2265], ["Pr", 0.9274, 0.4536, 0.7247], ["O", 0.893, 0.4554, 0.3111], ["Pr", 0.1234, 0.7072, 0.8285], ["O", 0.3085, 0.9784, 0.4992], ["Pr", 0.6986, 0.3725, 0.622], ["Pr", 0.6467, 0.1857, 0.4946], ["O", 0.7371, 0.3607, 0.4178], ["Pr", 0.029, 0.3246, 0.6072], ["O", 0.1456, 0.5229, 0.5457], ["O", 0.6313, 0.9594, 0.5082], ["Pr", 0.9087, 0.0773, 0.5001], ["O", 0.6077, 0.8616, 0.787], ["O", 0.4443, 0.4213, 0.8256], ["O", 0.5175, 0.5435, 0.2969], ["O", 0.7455, 0.6768, 0.3881], ["O", 0.6743, 0.3769, 0.7256], ["O", 0.8051, 0.0647, 0.8899], ["Pr", 0.2333, 0.3649, 0.7712], ["O", 0.1447, 0.4046, 0.3219], ["Sc", 0.9739, 0.344, 0.2818], ["O", 0.1147, 0.0869, 0.4578], ["Pr", 0.1467, 0.7615, 0.6402], ["O", 0.1357, 0.09, 0.3053], ["Pr", 0.3685, 0.3037, 0.2847], ["O", 0.4943, 0.1917, 0.8755], ["O", 0.0311, 0.3033, 0.448], ["Pr", 0.7705, 0.6318, 0.3008], ["Pr", 0.9979, 0.4741, 0.4021], ["O", 0.8313, 0.8243, 0.4952], ["O", 0.5353, 0.0739, 0.4103], ["O", 0.7689, 0.5243, 0.5492], ["Pr", 0.4066, 0.4856, 0.6389], ["Pr", 0.564, 0.9429, 0.6092], ["O", 0.2417, 0.6149, 0.4219], ["O", 0.594, 0.7683, 0.8848], ["O", 0.2195, 0.8912, 0.3935], ["O", 0.4965, 0.2892, 0.4916], ["Sc", 0.9701, 0.5408, 0.5404], ["O", 0.1088, 0.207, 0.848], ["Pr", 0.8541, 0.8907, 0.8391], ["O", 0.9646, 0.5236, 0.6297], ["Pr", 0.3336, 0.1578, 0.5656], ["Pr", 0.7255, 0.7335, 0.7134], ["O", 0.313, 0.3295, 0.3857], ["Sc", 0.5072, 0.6259, 0.8173], ["O", 0.9002, 0.4955, 0.818], ["O", 0.6511, 0.5943, 0.6359], ["Pr", 0.0674, 0.0513, 0.6799], ["O", 0.5402, 0.8036, 0.3847], ["O", 0.3627, 0.7431, 0.6386], ["O", 0.4178, 0.1669, 0.3333], ["O", 0.8504, 0.1915, 0.3315], ["O", 0.9509, 0.8061, 0.6677], ["O", 0.9885, 0.0826, 0.5884], ["O", 0.9553, 0.6016, 0.4628], ["O", 0.7124, 0.1792, 0.8109], ["O", 0.31, 0.6048, 0.8131], ["O", 0.7169, 0.6599, 0.8058], ["Pr", 0.2461, 0.0993, 0.8424], ["O", 0.5274, 0.0028, 0.6995], ["Pr", 0.9454, 0.3016, 0.8531], ["Pr", 0.0638, 0.8463, 0.4693], ["Pr", 0.8338, 0.757, 0.5854], ["O", 0.6199, 0.3748, 0.2635], ["O", 0.789, 0.8442, 0.2693], ["O", 0.0429, 0.7583, 0.5575], ["O", 0.0552, 0.8758, 0.855], ["O", 0.8301, 0.9844, 0.4044], ["O", 0.2537, 0.1509, 0.7539], ["O", 0.5488, 0.1461, 0.5841], ["Pr", 0.2524, 0.9344, 0.3051], ["Pr", 0.399, 0.854, 0.4472], ["Pr", 0.3483, 0.1476, 0.4237], ["O", 0.1366, 0.6796, 0.7339], ["O", 0.827, 0.2506, 0.6641], ["Pr", 0.39, 0.7671, 0.7343], ["Pr", 0.3891, 0.5636, 0.3657], ["O", 0.5076, 0.5981, 0.4586], ["Pr", 0.5557, 0.9828, 0.8533], ["Pr", 0.657, 0.2392, 0.3402], ["Pr", 0.0064, 0.9745, 0.2342], ["O", 0.2846, 0.0931, 0.2224], ["Sc", 0.6861, 0.7914, 0.4355], ["O", 0.7171, 0.9028, 0.6587], ["O", 0.512, 0.9844, 0.2827], ["Pr", 0.2609, 0.4499, 0.4883], ["Pr", 0.4347, 0.1489, 0.706], ["H", 0.525, 0.9951, 0.2442], ["H", 0.347, 0.0888, 0.1963], ["H", 0.6644, 0.3602, 0.2328], ["H", 0.86, 0.1446, 0.2034], ["H", 0.5726, 0.7211, 0.9189], ["H", 0.5014, 0.2397, 0.9088], ["H", 0.8369, 0.052, 0.9244], ["H", 0.2057, 0.5469, 0.8794]]}, "definitions": "The barrier for holes is the channel's valence edge less the insulator's, and that for electrons is the insulator's conduction edge less the channel's. By our own rule, the glass's valence edge passes over one filled level for every 20 anions, which in oxides usually puts it 0.2 to 0.7 eV under the highest, and with nitrogen can put it further. Its conduction edge passes over up to as many empty levels that are spread over fewer than ten atoms.", "run_times": ["r²SCAN and HSE06 on the channel in our DFT code, 2 runs (3 to 12 atoms): 8 to 30 s each on 16 vCPUs (AMD EPYC, Intel Xeon).", "melt, quench and vibrations of the glass with PET-MAD, 6 runs (95 atoms): 1,530 to 3,794 s each on 4 vCPUs (AMD EPYC).", "r²SCAN relaxation of the glass in our DFT code, 6 runs (95 atoms): 206 to 412 s each on 16 vCPUs (AMD EPYC).", "levels of the glass in our DFT code, once with HSE06 and twice with dielectric-dependent PBE0, 6 runs (95 atoms): 290 to 715 s each on 16 vCPUs (AMD EPYC, Intel Xeon).", "melt and quench of the film with PET-MAD, 16 runs (112 atoms): 1,298 to 3,862 s each on 4 vCPUs (AMD EPYC, Intel Xeon).", "relaxation of the sheet on the film with PET-MAD and D3, 16 runs (148 atoms): 189 to 588 s each on 4 vCPUs (AMD EPYC, Intel Xeon).", "r²SCAN+rVV10 relaxation of the stack in our DFT code, 16 runs (148 atoms): 79 to 340 s each on 16 vCPUs (AMD EPYC, Intel Xeon)."]}